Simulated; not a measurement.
{"formula": "La2O3", "space_group": "P-3m1", "property": "a dopant's or impurity's charge states, levels and formation energy", "of": {"defect": "Ca on La's site"}, "series": ["Guests on La's site in La2O3 (P-3m1)", "Ca on La's site in different crystals"], "results": {"r²SCAN": {"method": {"name": "r²SCAN supercell at one k-point, searched from several starting structures in PBEsol, corrected for its size, and set against HSE06's band edges, with the energies of the states that are stable or nearly so from a larger supercell of 120 atoms", "program": "VASP 6.6.1 for the supercells and the alignment of the band edges, and our DFT code for the host's permittivities, gap in HSE06 and competing phases, with our own scripts for the search, the relaxations and the size correction", "known_error": "As it's run here, 23 levels of single acceptors were 0.20 eV from measured ones on average, or 48% of their mean depth, and mostly too deep. It gave no value for 1 more, which may be the harder ones. The tests of the method as it's run here weren't blind: the calculation, and our rules for which values count, were refined after results on those cases had been seen, though nothing was fitted to them. With earlier builds and no larger supercell, a blind test missed our pass mark on 15 acceptors, whose depths were 0.20 eV from measured ones on average (75% of the mean depth), and mostly too large. Formation energies were checked only for 8 interstitial 3d metals in Si, and were 0.43 eV (16%) from measured ones on average, and mostly too low.", "formation_energies": "They are VASP's, all lowered by 0.09 eV, which is our DFT code's difference from it on single points at a charge of −1, each with its own elements. That is because VASP's PAW files here are lighter."}, "values": {"host_band_gap_in_HSE06_eV": 5.28, "stable_charges": [1, -1], "further_charges_may_be_stable": true, "transition_levels": [{"charges": "+1/-1", "above_valence_band_eV": 1.01, "below_conduction_band_eV": 4.27}], "formation_energy_with_fermi_level_at_valence_band_top_eV": {"+1": 0.4, "-1": 2.42}, "formation_energy_with_fermi_level_in_mid_gap_eV": -0.22, "growth_for_these_energies": {"favours_the_defect": "most", "chemical_potentials_from_elements_at_0_K_eV": {"Ca": -5.31, "La": -7.53}, "in_equilibrium_with": ["O₂ gas at 1000 K and 1 bar", "solid CaO from the Materials Project"]}}, "bader_charges": {"method": "Bader's partition of r²SCAN's density in our DFT code, on VASP's structures and spins, in units of e. They are usually much smaller than formal charges.", "by_the_cell's_charge": {"+2": {"guest": 1.58, "atom_that_it_replaces": 2.09, "nearest_neighbours": [{"element": "O", "count": 7, "mean_charge": -1.15, "in_the_perfect_crystal": -1.4}]}, "+1": {"guest": 1.57, "atom_that_it_replaces": 2.09, "nearest_neighbours": [{"element": "O", "count": 6, "mean_charge": -1.19, "in_the_perfect_crystal": -1.39}]}, "−1": {"guest": 1.57, "atom_that_it_replaces": 2.09, "nearest_neighbours": [{"element": "O", "count": 4, "mean_charge": -1.39, "in_the_perfect_crystal": -1.37}]}}}, "second_code": {"method": "Our DFT code repeated the stable states in r²SCAN as single points on VASP's structures and spins, with its own PAW files and its own energies of the elements. It then searched each for a lower electronic state, with the spin free and the atoms held. The structures, the band edges, any change in a larger supercell and any hydrogen-like estimate are taken from the first calculation, so those aren't checked.", "levels_above_valence_band": {"(+1/−1)": {"VASP_eV": 1.01, "dft_eV": 1.03, "difference_as_percent_of_the_gap": 0.4}}, "formation_energy_from_the_elements_in_mid_gap": {"VASP_eV": 2.09, "dft_eV": 2.0, "difference_as_percent": -4.3}, "search_by_charge": {"+2": "It found no state more than 0.05 eV lower.", "+1": "It found no state more than 0.05 eV lower.", "−1": "It found no state more than 0.05 eV lower."}}}, "HSE06": {"method": {"name": "HSE06 supercell at one k-point, with the atoms relaxed from where r²SCAN left them after a search in PBEsol, and corrected for its size, with r²SCAN's changes of energy in a larger supercell of 120 atoms", "program": "Our DFT code, after the semilocal runs in VASP 6.6.1, with our own scripts for the search, the relaxations and the size correction", "known_error": "As it's run here, 22 levels of single acceptors were 0.12 eV from measured ones on average, or 29% of their mean depth. It gave no value for 2 more, which may be the harder ones. The tests of the method as it's run here weren't blind: the calculation, and our rules for which values count, were refined after results on those cases had been seen, though nothing was fitted to them."}, "values": {"host_band_gap_eV": 5.23, "stable_charges": [1, -1], "further_charges_may_be_stable": true, "transition_levels": [{"charges": "+1/-1", "above_valence_band_eV": 1.15, "below_conduction_band_eV": 4.08}]}}, "DD-RSH-CAM": {"method": {"name": "DD-RSH-CAM supercell at one k-point, with the atoms relaxed from where r²SCAN left them after a search in PBEsol, and corrected for its size, with r²SCAN's changes of energy in a larger supercell of 120 atoms", "program": "Our DFT code, after the semilocal runs in VASP 6.6.1, with our own scripts for the search, the relaxations and the size correction", "known_error": "As it's run here, 20 levels of single acceptors were 0.53 eV from measured ones on average, or 122% of their mean depth, and mostly too deep. We count that as a miss. It gave no value for 4 more, which may be the harder ones. The tests of the method as it's run here weren't blind: the calculation, and our rules for which values count, were refined after results on those cases had been seen, though nothing was fitted to them."}, "values": {"host_band_gap_eV": 6.23, "stable_charges": [1, -1], "further_charges_may_be_stable": true, "transition_levels": [{"charges": "+1/-1", "above_valence_band_eV": 1.94, "below_conduction_band_eV": 4.29}]}}}, "agreement": "The functionals r²SCAN, HSE06 and DD-RSH-CAM agree that this defect can turn positive (a donor level) or negative (an acceptor level), and that it is stable at a charge of +1 and −1. A level counts here however deep it is, and needn't dope the crystal. Further charges may be stable in each. The one level that can be compared is (+1/−1): r²SCAN, HSE06 and DD-RSH-CAM put it 19%, 22% and 31% of the way up their gaps, and differ by 12% of the gap. These results aren't independent: the hybrids start from r²SCAN's structures and spins, or from each other's, and try no other charge, and r²SCAN takes HSE06's band edges.", "formation_energy_from_the_elements_in_mid_gap": {"about": "The guest comes from its element at 0 K, and any atom that it replaces returns to its own, so no compound limits their chemical potentials. The Fermi level is in the middle of HSE06's gap, and each method has its own lowest charge there. The elements have r²SCAN's structures and magnetic orders in each method, but for weak moments and moves worth under 0.05 eV, and any change that r²SCAN found in a larger supercell is added in each. Unless it's noted otherwise, the r²SCAN and rev-vdW-DF2 values are VASP's, shifted by our DFT code's difference from it on single points in r²SCAN. The HSE06 value comes from the same code and supercells as its levels, with no dispersion forces. The rev-vdW-DF2 value comes from single points in VASP on r²SCAN's structures and spins, at each charge within 0.5 eV of the lowest in r²SCAN. HSE06's and rev-vdW-DF2's formation energies haven't been checked against measurements. HSE06's value rests on elemental La, and a hybrid is poorly suited to a metal with partly filled d bands.", "r²SCAN": {"program": "VASP, shifted towards our DFT code", "charge": -1, "energy_eV": 2.0}, "HSE06": {"program": "our DFT code", "charge": -1, "energy_eV": 2.14, "by_charge_with_fermi_level_at_valence_band_top_eV": {"+1": 2.45, "−1": 4.76}}, "rev-vdW-DF2": {"program": "VASP, shifted towards our DFT code", "charge": -1, "energy_eV": 1.67}, "agreement": {"on_the_sign": "they agree", "spread_eV": 0.47}}, "explaining_quantities": {"about": "These are for the first supercell, and the charges that came out stable, except those whose energy is only an estimate. Each functional relaxes from the last one's structure, and stops once it's predicted to gain under 8 meV more (16 in r²SCAN, after its first step), so distances may be a few hundredths of an Å off its own minimum, or still the last one's. One k-point can split bonds that should be equal, by as much as 6% for a soft centre in a narrow gap, and so a splitting of that size doesn't show a real distortion. A guest's move off its site may be false too. Orbitals are Kohn–Sham ones at the supercell's one k-point, which misses the band edges, and count from that functional's own valence-band top with no correction for the cell's charge, so they aren't transition levels. The nearest atoms needn't all be bonded.", "host_band_edges_on_r²SCAN's_structure_with_the_mean_potentials_aligned": {"r²SCAN": {"valence_band_top_eV": 0.0, "conduction_band_bottom_eV": 4.24}, "HSE06": {"valence_band_top_eV": -0.69, "conduction_band_bottom_eV": 4.59}}, "host_static_permittivity_in_r²SCAN_principal_values": [26.0, 26.0, 26.7], "r²SCAN": {"moments_and_shares": "within VASP's atomic spheres", "nearest_atoms_of_the_replaced_atom_Å": {"O": [2.36, 2.36, 2.36, 2.45, 2.73, 2.73, 2.73]}, "by_charge": {"+2": {"is_settled": false, "nearest_atoms_Å": {"O": [2.34, 2.35, 2.37, 2.38, 2.42, 2.58, 2.67]}, "guest_off_its_site_Å": 0.41, "largest_move_of_a_host_atom_Å": 0.76, "the_cell's_moment_μB": 1, "moment_on_the_guest_μB": 0.0, "highest_filled_orbital": {"eV": -0.06, "percent_on_the_guest": 0}, "lowest_empty_orbital": {"eV": 0.29, "percent_on_the_guest": 0}}, "+1": {"nearest_atoms_Å": {"O": [2.25, 2.26, 2.29, 2.35, 2.42, 2.69, 3.19]}, "guest_off_its_site_Å": 0.31, "largest_move_of_a_host_atom_Å": 0.92, "the_cell's_moment_μB": 0, "highest_filled_orbital": {"eV": 0.03, "percent_on_the_guest": 0}, "lowest_empty_orbital": {"eV": 3.57, "percent_on_the_guest": 0}}, "-1": {"nearest_atoms_Å": {"O": [2.29, 2.29, 2.3, 2.38, 2.95, 2.96, 2.96]}, "guest_off_its_site_Å": 0.15, "largest_move_of_a_host_atom_Å": 0.14, "the_cell's_moment_μB": 0, "highest_filled_orbital": {"eV": -0.04, "percent_on_the_guest": 0}, "lowest_empty_orbital": {"eV": 4.4, "percent_on_the_guest": 0}}}}, "HSE06": {"moments_and_shares": "Hirshfeld's and Voronoi's, in our DFT code", "nearest_atoms_of_the_replaced_atom_Å": {"O": [2.36, 2.36, 2.36, 2.44, 2.73, 2.73, 2.73]}, "by_charge": {"+2": {"is_settled": false, "nearest_atoms_Å": {"O": [2.33, 2.34, 2.38, 2.38, 2.38, 2.61, 2.72]}, "guest_off_its_site_Å": 0.44, "largest_move_of_a_host_atom_Å": 0.8, "the_cell's_moment_μB": 1, "moment_on_the_guest_μB": 0.0, "highest_filled_orbital": {"eV": -0.07, "percent_on_the_guest": 0}, "lowest_empty_orbital": {"eV": 1.79, "percent_on_the_guest": 0}}, "+1": {"nearest_atoms_Å": {"O": [2.24, 2.26, 2.29, 2.34, 2.43, 2.71, 3.24]}, "guest_off_its_site_Å": 0.3, "largest_move_of_a_host_atom_Å": 0.98, "the_cell's_moment_μB": 0, "highest_filled_orbital": {"eV": 0.0, "percent_on_the_guest": 0}, "lowest_empty_orbital": {"eV": 5.0, "percent_on_the_guest": 0}}, "-1": {"nearest_atoms_Å": {"O": [2.3, 2.29, 2.3, 2.37, 2.97, 2.97, 2.97]}, "guest_off_its_site_Å": 0.16, "largest_move_of_a_host_atom_Å": 0.14, "the_cell's_moment_μB": 0, "highest_filled_orbital": {"eV": -0.04, "percent_on_the_guest": 0}, "lowest_empty_orbital": {"eV": 5.46, "percent_on_the_guest": 1}}}}, "DD-RSH-CAM": {"moments_and_shares": "Hirshfeld's and Voronoi's, in our DFT code", "nearest_atoms_of_the_replaced_atom_Å": {"O": [2.36, 2.36, 2.36, 2.44, 2.73, 2.73, 2.73]}, "by_charge": {"+2": {"is_settled": false, "nearest_atoms_Å": {"O": [2.32, 2.33, 2.37, 2.37, 2.37, 2.63, 2.75]}, "guest_off_its_site_Å": 0.45, "largest_move_of_a_host_atom_Å": 0.82, "the_cell's_moment_μB": 1, "moment_on_the_guest_μB": 0.0, "highest_filled_orbital": {"eV": -0.08, "percent_on_the_guest": 0}, "lowest_empty_orbital": {"eV": 3.62, "percent_on_the_guest": 0}}, "+1": {"nearest_atoms_Å": {"O": [2.24, 2.26, 2.28, 2.33, 2.43, 2.75, 3.26]}, "guest_off_its_site_Å": 0.3, "largest_move_of_a_host_atom_Å": 1.0, "the_cell's_moment_μB": 0, "highest_filled_orbital": {"eV": 0.0, "percent_on_the_guest": 0}, "lowest_empty_orbital": {"eV": 6.26, "percent_on_the_guest": 1}}, "-1": {"nearest_atoms_Å": {"O": [2.29, 2.29, 2.29, 2.36, 2.98, 2.98, 2.98]}, "guest_off_its_site_Å": 0.17, "largest_move_of_a_host_atom_Å": 0.15, "the_cell's_moment_μB": 0, "highest_filled_orbital": {"eV": -0.05, "percent_on_the_guest": 0}, "lowest_empty_orbital": {"eV": 6.5, "percent_on_the_guest": 1}}}}}, "structure": {"host": {"relaxed_in": "r²SCAN", "relaxed_by": "our DFT code", "cell": {"a": 3.935, "c": 6.127}, "sites": [["La", "2d", "1/3", "2/3", 0.2462], ["O", "1a", 0, 0, 0], ["O", "2d", "1/3", "2/3", 0.6461]], "starting_structure": "a calculated one from the Materials Project"}, "defect_in_r²SCAN": {"supercell_vectors_Å": [[7.871, 0.0, -6.127], [-3.935, 6.816, -6.127], [3.935, 6.816, 6.127]], "the_16_nearest_atoms_from_the_guest_by_charge_Å": {"+2, not settled": [["O", 1.9, -0.94, 0.99], ["O", -1.88, -0.88, 1.11], ["O", 0.01, 1.88, 1.44], ["O", -0.03, 0.77, 2.26], ["O", -0.08, -2.09, -1.22], ["O", -1.87, 1.38, -1.12], ["O", 1.94, 1.41, -1.16], ["O", 0.01, 0.21, -3.36], ["La", -1.94, -0.93, -2.73], ["La", 1.98, -0.9, -2.72], ["La", 0.01, 2.48, -2.67], ["La", -1.92, -3.1, 0.45], ["La", 1.94, -3.2, 0.34], ["La", -3.85, 0.26, 0.34], ["La", 3.86, 0.2, 0.37], ["La", 1.92, -0.92, 3.37]], "+1": [["O", 1.76, -1.3, 0.55], ["O", -0.2, 2.18, 0.54], ["O", -1.83, -1.36, -0.25], ["O", -0.29, -0.16, 2.32], ["O", -0.79, -1.97, -1.17], ["O", 1.88, 0.93, -1.68], ["O", -2.4, 1.19, -1.74], ["La", 1.67, -1.29, 2.98], ["La", -0.27, 2.12, 2.97], ["La", 3.7, -0.15, -0.06], ["La", 1.74, 3.31, -0.05], ["O", -0.23, -0.16, -3.73], ["La", -0.28, 2.13, -3.07], ["La", 1.86, -1.14, -3.16], ["La", -2.2, 3.24, -0.11], ["La", 1.75, -3.54, -0.07]], "-1": [["O", -1.93, -1.13, 0.5], ["O", 1.95, -1.11, 0.5], ["O", -0.01, 2.24, 0.5], ["O", 0.0, 0.0, 2.38], ["O", 0.01, -2.38, -1.75], ["O", -2.07, 1.19, -1.75], ["O", 2.06, 1.19, -1.75], ["La", -1.96, -1.14, 2.94], ["La", -0.01, 2.27, 2.94], ["La", 1.97, -1.13, 2.94], ["O", 0.0, 0.0, -3.81], ["La", -1.96, -1.12, -3.12], ["La", 1.95, -1.13, -3.13], ["La", 0.0, 2.26, -3.13], ["La", 1.93, 3.4, -0.13], ["La", 1.97, -3.37, -0.14]]}}}, "notes": {"on all the methods": ["Charges from +3 to −1 were calculated, in a supercell of 60 atoms whose images lie 10.0 Å apart. There, at one mean-value k-point, away from Γ, VASP relaxed 70 defect structures with PBEsol, and then, with r²SCAN, the best at each charge that the defect held. A relaxation stops, often at its first step in the second functional, once it is predicted to gain under 4 meV more in the first or 8 meV in the second (16 after its first step), and that gain is counted. One that runs out of steps may have up to 50 meV left. The size correction (after Kumagai and Oba) uses a static permittivity of 26 to 27 by axis. Of the structures in PBEsol, 40 began from random distortions, at charges of +2, +1, 0 and −1, and 36 of these came to no usable end. Where PBEsol left other forms near the best there, the lowest few were relaxed in r²SCAN too. Last, eight in PBEsol began from the best structure of a nearby charge. That stage found no clearly lower state that is counted. Since the first supercell's size can decide between close structures, one more of them, at a charge of +2, was relaxed in r²SCAN in a larger one too. No clearly lower state came of that.", "Much of the conduction-band bottom lies on La, whose 4f levels r²SCAN misplaces, so the defect's levels are less sure than usual.", "This Ca has no valence electron left to give once the defect's charge is −1, so at +1 the further holes are on the host's atoms.", "Only the nearest neighbours are listed, so longer bonds may be left out.", "Every value leaves out spin–orbit coupling, which in r²SCAN hardly changes the host's gap.", "The host was relaxed with its symmetry kept. On a coarser k-mesh that both codes took, VASP's gap with the supercell's PAW files differs from our DFT code's in HSE06 by +0.012 eV (+0.2%), and in DD-RSH-CAM by +0.013 eV (+0.2%).", "DD-RSH-CAM's share of exact exchange comes from the electronic permittivity in r²SCAN, and wasn't made self-consistent. Fitted to the screening in the random-phase approximation on r²SCAN's bands, its inverse range is 1.44 Å⁻¹.", "The search can still miss a lower structure. In 91 settled defects of a random sample, twelve further random starting structures at each charge that they held lowered the least energy at some Fermi level by over 0.1 eV in 11, in r²SCAN's first supercell. The median of those falls was 0.4 eV (17% of the gap), and the largest 1.9 eV. Counting unstable charges too, 27 of 424 states fell by over 0.1 eV. This record's values include no such further random structures.", "To scale any error here, 0.1 eV is 1.9% of this crystal's gap in HSE06. The tests and other runs of ours that the methods' notes cite mostly used earlier builds of the programs."], "on r²SCAN": ["Aligned by the mean electrostatic potential, HSE06's valence-band top lies 0.69 eV below r²SCAN's, and its conduction-band bottom 0.35 eV above r²SCAN's, whose gap is 4.24 eV with the supercell's settings. Unless it is said below, a deep level stays put while those edges move, so its depth changes by that edge's shift.", "With r²SCAN, VASP also relaxed the states that are stable or nearly so in a larger supercell, of 120 atoms whose images lie 13.6 Å apart, and corrected them likewise. That changed their energies by −0.17 eV at +2, −0.15 eV at +1, +0.01 eV at 0, +0.03 eV at 0 with the hole trapped and +0.01 eV at −1. The results include those changes, while the structures and the relaxation that follows a capture are the first cell's. Any other charge takes the change of the nearest one that was repeated without a trapped carrier. Counting from the valence-band top, the first cell alone gave (+2/+1) at 0.37 eV; (+1/−1) at 0.93 eV. Not all of that is settled.", "The level (+1/−1) takes more than one electron at once (negative U), and there the charge 0 lies 0.26 eV higher with its hole self-trapped (and its self-interaction taken out).", "At a charge of −1, it has 4 O at 2.29 to 2.38 Å, where La had 7 O at 2.37 to 2.73 Å (of which 3 O are now 2.96 Å away). At a charge of +1, it has 6 O at 2.25 to 2.69 Å, where La had 7 O at 2.37 to 2.73 Å (of which 1 O is now 3.19 Å away), and lies 0.3 Å off the site, and 2 O atoms have moved 0.8 to 0.9 Å off their sites, and two O have formed a bond of 1.52 Å. At a charge of +2, with one unpaired electron and 70% of the atoms' spin on two O, it has 7 O at 2.34 to 2.67 Å, where La had 7 O at 2.37 to 2.73 Å, and lies 0.4 Å off the site, and 2 O atoms have moved 0.8 Å off their sites, and two O have formed a bond of 1.38 Å.", "The following capture's numbers are only for information, and aren't settled, since one of its two states is never stable. At a charge of 0 the defect can capture an electron from the conduction-band bottom, which frees 4.54 eV. The atoms then move, by 3.4 amu^½ Å in mass-weighted distance, and give 0.97 eV to phonons, so the emission peaks at 3.57 eV. Of that relaxation, 0.36 eV is the correction for the cell's size, mostly for the ions' polarisation beyond it. The motion and its forces are only those within the cell. By the forces that set off that motion, the phonons' mean energy is 41 meV, and so the Huang–Rhys factor is 24. That makes the band 0.47 eV wide at half its height in the cold, and 0.58 eV at 300 K. The two states' parabolas cross 3.3 eV up, which is the classical barrier to capture without light. Any error in HSE06's gap passes into these energies. This capture is at the level (0/−1), 0.75 eV above the valence-band top and 4.54 eV below the conduction-band bottom. That isn't among the levels above, since the state at a charge of 0 misses being stable by 0.26 eV where it comes nearest. In that state the hole traps itself. 74% of its orbital is on one O. The O's 5 bonds to La, of 2.55 to 2.73 Å, lengthen by between 0.06 and 0.24 Å, and its bond to Ca, of 2.95 Å, shortens by 0.04 Å.", "At a charge of +2 the last hole lies on the host, is repelled by the defect, and is bound by less than the valence-band top moves from r²SCAN to HSE06, so that charge isn't counted. Whether a charge more positive than +1 is stable isn't known, since that turns on an energy that this method can't give.", "These numbers aren't settled, and are only for information. With the Fermi level at the valence-band top, the formation energy came out at 0.01 eV at a charge of +2. Counted from the valence-band top, the runs put the level (+2/+1) at 0.39 eV.", "With the Fermi level at the valence-band top, the formation energy is 1.67 eV at a charge of 0. By these runs that charge is never stable.", "O₂ is taken as no richer than at 1000 K and 1 bar, and all else is at 0 K. With the Fermi level less than 2.87 eV below the conduction-band bottom its energy is below zero, so it would form until it had pushed the Fermi level back.", "HSE06 often makes so wide a gap too narrow, by a few tenths of an eV or, in the widest, by over 2 eV, so levels may lie further from one edge or both than is given, and one just inside the true gap may be missed. The edges' error also passes into the formation energies of charged states, and of those with a shallow or localised carrier.", "The chemical potentials rest on energies at 0 K in r²SCAN, by our DFT code, of the elements, the host and any competing phases, each relaxed within its symmetry and searched for lower magnetic states in small cells. Those phases were picked from lists of known and predicted crystals by earlier calculations and learned potentials' estimates, so one may have been missed. Unmeasured cells that seem to be only the host with a little of the guest weren't counted.", "Between the charges +2 and +1 this Ca's Bader charge changes by only 0.01 e, so the carriers that make that difference probably lie mostly on the host's atoms.", "Between the charges +1 and −1 this Ca's Bader charge changes by only 0.01 e, so the carriers that make that difference probably lie mostly on the host's atoms."], "on HSE06": ["Our DFT code then relaxed the perfect cell and five of the defect's structures in HSE06, on the same lattice. The perfect cell's atoms moved by up to 0.01 Å, which gained 0.01 eV, and the defect's structures were given the same moves beforehand. The valence-band top and the gap of 5.23 eV are HSE06's by our DFT code for the crystal's own cell, whose atoms were relaxed likewise, but on a k-mesh and with its symmetry kept. That narrowed the gap by 0.05 eV.", "A charge of +2 isn't counted, since in r²SCAN the last carrier at +2 lies on the host, and is repelled by the defect.", "At each structure's end our DFT code searched for a lower electronic state, with the net spin free. The atoms were held in that search, so it can miss a state that is lower only once they have moved. For the states that count it found none more than 0.03 eV lower.", "With r²SCAN, VASP also relaxed the states that are stable or nearly so in a larger supercell, of 120 atoms whose images lie 13.6 Å apart, and corrected them likewise. That changed their energies by −0.17 eV at +2, −0.15 eV at +1, +0.03 eV at 0 and +0.01 eV at −1. HSE06 wasn't run in that cell, and its energies at those charges are given the same changes. Any other charge takes the change of the nearest one that was repeated without a trapped carrier. Where its own hole is spread and not trapped, that state takes the change of the one without it.", "As the Fermi level rises through the gap, the defect's charge seems to go from +2 to +1, then −1. (+2/+1) isn't settled, and came out 0.30 eV above the valence-band top and 4.93 eV below the conduction-band bottom. (+1/−1) lies 1.15 eV above the valence-band top and 4.08 eV below the conduction-band bottom. It takes more than one electron at once (negative U), and there the charge 0 lies 0.60 eV higher.", "Counting from the valence-band top, the study from r²SCAN's energies, in HSE06's gap of 5.28 eV on r²SCAN's structure, has (+2/+1) at 0.39 eV; (+1/−1) at 1.01 eV. Not all of that study's levels are settled.", "At a charge of −1, it has 4 O at 2.29 to 2.37 Å, where La had 7 O at 2.36 to 2.73 Å (of which 3 O are now 2.97 Å away). At a charge of +1, it has 6 O at 2.24 to 2.71 Å, where La had 7 O at 2.36 to 2.73 Å (of which 1 O is now 3.24 Å away), and lies 0.3 Å off the site, and 2 O atoms have moved 0.8 to 1.0 Å off their sites, and two O have formed a bond of 1.49 Å. At a charge of +2, with one unpaired electron and 89% of the atoms' spin on two O, it has 7 O at 2.33 to 2.72 Å, where La had 7 O at 2.36 to 2.73 Å, and lies 0.4 Å off the site, and 2 O atoms have moved 0.8 Å off their sites, and two O have formed a bond of 1.32 Å.", "The defect's own relaxation in HSE06 gained 0.15 eV at +2, 0.05 eV at +1, 0.02 eV at 0 and 0.02 eV at −1.", "HSE06 often makes so wide a gap too narrow, by a few tenths of an eV or, in the widest, by over 2 eV, so levels may lie further from one edge or both than is given, and one just inside the true gap may be missed.", "The search can miss holes that are trapped on separate anions, and the hybrid was given a further start for them only where its notes say so, on one choice of atoms. So a state with several holes may lie lower than any here, by some tenths of an eV or more, which would move or add levels on the valence band's side."], "on DD-RSH-CAM": ["Our DFT code then relaxed the perfect cell and five of the defect's structures in DD-RSH-CAM, on the same lattice. The perfect cell's atoms moved by up to 0.01 Å, which gained 0.03 eV, and the defect's structures were given the same moves beforehand. The valence-band top and the gap of 6.23 eV are DD-RSH-CAM's by our DFT code for the crystal's own cell, whose atoms were relaxed likewise, but on a k-mesh and with its symmetry kept. That narrowed the gap by 0.07 eV. DD-RSH-CAM's share of exact exchange falls from 100% at short range to 22% at long range, which is the inverse of the crystal's electronic permittivity, and is half way between at 0.3 Å.", "A charge of +2 isn't counted, since in r²SCAN the last carrier at +2 lies on the host, and is repelled by the defect.", "At each structure's end our DFT code searched for a lower electronic state, with the net spin free. The atoms were held in that search, so it can miss a state that is lower only once they have moved. For the states that count it found none more than 0.03 eV lower.", "With r²SCAN, VASP also relaxed the states that are stable or nearly so in a larger supercell, of 120 atoms whose images lie 13.6 Å apart, and corrected them likewise. That changed their energies by −0.17 eV at +2, −0.15 eV at +1, +0.03 eV at 0 and +0.01 eV at −1. DD-RSH-CAM wasn't run in that cell, and its energies at those charges are given the same changes. Any other charge takes the change of the nearest one that was repeated without a trapped carrier. Where its own hole is spread and not trapped, that state takes the change of the one without it.", "As the Fermi level rises through the gap, the defect's charge seems to go from +2 to +1, then −1. (+2/+1) isn't settled, and came out 1.02 eV above the valence-band top and 5.21 eV below the conduction-band bottom. (+1/−1) lies 1.94 eV above the valence-band top and 4.29 eV below the conduction-band bottom. It takes more than one electron at once (negative U), and there the charge 0 lies 0.39 eV higher.", "Counting from the valence-band top, the study from r²SCAN's energies, in HSE06's gap of 5.3 eV, has (+2/+1) at 0.39 eV; (+1/−1) at 1.01 eV. That puts (+2/+1) 4.89 eV and (+1/−1) 4.27 eV below HSE06's conduction-band bottom. Not all of that study's levels are settled.", "At a charge of −1, it has 4 O at 2.29 to 2.36 Å, where La had 7 O at 2.36 to 2.73 Å (of which 3 O are now 2.98 Å away). At a charge of +1, it has 6 O at 2.24 to 2.75 Å, where La had 7 O at 2.36 to 2.73 Å (of which 1 O is now 3.26 Å away), and lies 0.3 Å off the site, and 2 O atoms have moved 0.8 to 1.0 Å off their sites, and two O have formed a bond of 1.47 Å. At a charge of +2, with one unpaired electron and 94% of the atoms' spin on two O, it has 7 O at 2.32 to 2.75 Å, where La had 7 O at 2.36 to 2.73 Å, and lies 0.4 Å off the site, and 2 O atoms have moved 0.8 Å off their sites, and two O have formed a bond of 1.29 Å.", "The defect's own relaxation in DD-RSH-CAM gained 0.28 eV at +2, 0.08 eV at +1, 0.04 eV at 0 and 0.02 eV at −1.", "The following capture's numbers are only for information, and aren't settled, since one of its two states isn't counted as stable. At a charge of 0 the defect can capture an electron from the conduction-band bottom, which frees 4.68 eV. The atoms then move, by 3.8 amu^½ Å in mass-weighted distance, and give 1.18 eV to phonons, so the emission peaks at 3.50 eV. Of that relaxation, 0.35 eV is the correction for the cell's size, mostly for the ions' polarisation beyond it. The motion and its forces are only those within the cell. By the forces that set off that motion, the phonons' mean energy is 42 meV, and so the Huang–Rhys factor is 28. That makes the band 0.52 eV wide at half its height in the cold, and 0.64 eV at 300 K. The two states' parabolas cross 2.6 eV up, which is the classical barrier to capture without light. Any error in DD-RSH-CAM's gap passes into these energies. This capture is at the level (0/−1), 1.55 eV above the valence-band top and 4.68 eV below the conduction-band bottom. That isn't among the levels above, since the state at a charge of 0 misses being stable by 0.39 eV where it comes nearest. In that state, with one unpaired electron and 88% of the atoms' spin on one O, it has 4 O at 2.26 to 2.33 Å, where La had 7 O at 2.36 to 2.73 Å (of which 3 O are now 2.96 Å away).", "In our tests on oxides of Zn, Cd or main-group metals, DD-RSH-CAM's gap was usually wider than the measured one, in nine of them by 0.7 eV on average. So this gap may be too wide, and levels may lie nearer one edge or both than is given.", "The search can miss holes that are trapped on separate anions, and the hybrid was given a further start for them only where its notes say so, on one choice of atoms. So a state with several holes may lie lower than any here, by some tenths of an eV or more, which would move or add levels on the valence band's side."]}, "run_times": ["HSE06 single point, with a search for lower states, in our DFT code (60 atoms): 315 s on 8 vCPUs (AMD EPYC).", "HSE06 relaxation, with a search for lower states, in our DFT code, 6 runs (60 atoms): 194 to 3,481 s each on 8 vCPUs (AMD EPYC, Intel Xeon).", "HSE06 band edges of the host in our DFT code (5 atoms): 12 s on 16 vCPUs (AMD EPYC).", "HSE06 relaxation of the host's own cell in our DFT code (5 atoms): 23 s on 8 vCPUs (AMD EPYC).", "HSE06 band edges of the host in our DFT code (5 atoms): 26 s on 8 vCPUs (AMD EPYC).", "DD-RSH-CAM single point, with a search for lower states, in our DFT code, 2 runs (60 atoms): 188 to 382 s each on 8 vCPUs (AMD EPYC).", "DD-RSH-CAM relaxation, with a search for lower states, in our DFT code, 6 runs (60 atoms): 399 to 5,825 s each on 8 vCPUs (AMD EPYC, Intel Xeon).", "DD-RSH-CAM band edges of the host in our DFT code (5 atoms): 14 s on 16 vCPUs (AMD EPYC).", "DD-RSH-CAM relaxation of the host's own cell in our DFT code (5 atoms): 40 s on 8 vCPUs (Intel Xeon).", "DD-RSH-CAM band edges of the host in our DFT code (5 atoms): 98 s on 8 vCPUs (Intel Xeon).", "HSE06 single point of a reference in our DFT code, 2 runs (1 to 4 atoms): 13 to 67 s each on 8 vCPUs (AMD EPYC).", "r²SCAN single point, with a search for lower states, in our DFT code, 4 runs (60 atoms): 45 to 138 s each on 8 vCPUs (AMD EPYC, Intel Xeon).", "r²SCAN single point of a reference in our DFT code, 2 runs (1 to 4 atoms): 3 to 5 s each on 8 vCPUs (AMD EPYC).", "G₀W₀ of the host in our DFT code (5 atoms): 14 s on 16 vCPUs (AMD EPYC).", "G₀W₀ of a doped supercell in our DFT code (60 atoms): 84 s on 16 vCPUs (AMD EPYC)."]}